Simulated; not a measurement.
{"formula": "PdCrF6", "space_group": "P-1", "property": "orbital make-up of the electronic states", "method": {"name": "r²SCAN+U (U = 1 eV on Cr), with Löwdin's projections of the states", "program": "our DFT code", "known_error": "In our tests on eleven compounds of Cr to Ni, VASP's U, which acts on other orbitals than our DFT code's, gave the d states 1 to 9 points more of the valence edge, in one made the lowest empty state another band's, and moved the d states' centre up by up to 0.4 eV and the anion's p down by up to 0.6 in the five where those were compared, while another choice of orbitals often changes a share by 10 to 60% of itself."}, "notes": ["Our DFT code projects the states on free atoms' orbitals, made orthogonal by Löwdin's method, and our own script averages over energy, so counts and shares are approximate.", "A shell's centre is the mean energy of the middle 80% of its filled states, over all its element's atoms, and its marks are the means around their 10% and 90% points. Its count includes its share of the bonds, so a formally empty shell has one too.", "What a shell has below the lowest energy that is counted, as in the 2s bands of N, O and F, is left out, so its count can be short.", "Energies are from the valence-band top, and states are counted down to −12 eV. A shell may have gaps between its marks, so its centre is a mean and needn't be a level. Weight in a distant band can pull a mark far out, and the centre too.", "The U lowers the filled states of the shell that it acts on and raises the empty ones, so these figures depend on its size.", "The shares of the highest filled and the lowest empty state are means over any states that are degenerate with them. Those within 0.3 eV can differ, since a flatter band nearby can outweigh that state.", "The rest of the states lies in shells that aren't named, such as most elements' outer s, or in no orbital, as between the atoms. Most metals' empty p shells aren't projected on, so their neighbours' counts and shares take in part of that weight.", "The remaining notes are on the crystal's structure and ground state.", "r²SCAN+U can choose the wrong magnetic order, or give one to a crystal that really has none."], "caution": "The crystal's structure or ground state is in some doubt; see the notes after the results.", "values": {"filled_shells": {"Pd 4d": {"electrons_per_atom": 7.9, "centre_eV": -2.94, "lower_mark_eV": -6.4, "upper_mark_eV": -0.9}, "Cr 3d": {"electrons_per_atom": 3.8, "centre_eV": -2.47, "lower_mark_eV": -5.8, "upper_mark_eV": -0.3}, "F 2p": {"electrons_per_atom": 5.6, "centre_eV": -4.09, "lower_mark_eV": -6.1, "upper_mark_eV": -2.0}}, "shares_within_0.3_eV_of_the_valence_band_top_percent": {"F 2p": 38, "Cr 3d": 29, "Pd 4d": 29, "the rest": 4}, "shares_within_0.3_eV_of_the_conduction_band_bottom_percent": {"Pd 4d": 48, "F 2p": 37, "Cr 3d": 10, "the rest": 5}, "shares_of_the_highest_filled_state_percent": {"F 2p": 39, "Pd 4d": 34, "Cr 3d": 23, "the rest": 4}, "shares_of_the_lowest_empty_state_percent": {"Pd 4d": 50, "F 2p": 37, "Cr 3d": 8, "the rest": 6}}, "structure": {"cell": {"a": 4.885, "b": 4.906, "c": 5.301, "alpha": 63.32, "beta": 89.68, "gamma": 61.19}, "sites": [["Pd", "1a", 0, 0, 0], ["Cr", "1f", 0.5, 0, 0.5], ["F", "2i", 0.1105, 0.1503, 0.253], ["F", "2i", 0.2517, 0.1565, 0.7422], ["F", "2i", 0.4269, 0.4607, 0.2674]], "relaxed_in": "r²SCAN+U (U = 1 eV on Cr)", "starting_structure": "a calculated one, made by putting other elements into a structure from the Materials Project or the Crystallography Open Database and relaxing it with the learned potential PET-OMat"}, "ground_state": {"method": "r²SCAN+U", "program": "our DFT code", "energy_above_hull_meV_per_atom": 42, "magnetic_order": "antiferromagnetic"}, "notes_on_the_results": {"notes": ["The remaining notes are on the crystal's structure and ground state.", "The crystal has moments on Pd, which has no U, and in our tests on such compounds the gap in r²SCAN+U was typically a third of HSE06's."]}, "run_times": {"this_property": ["Our DFT code, r²SCAN+U single point with density of states (16 atoms, 144 k-points, 1,056-point k-mesh for the density of states, spin-polarised): 57 s on 16 vCPUs (AMD EPYC)."]}}